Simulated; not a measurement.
{"formula": "Ca4Ga3Sn", "space_group": "Pmm2", "property": "orbital make-up of the electronic states", "method": {"name": "r²SCAN, with Löwdin's projections of the states", "program": "our DFT code", "known_error": "In our tests on 61 crystals, our DFT code and VASP agreed within 0.05 eV on a centre and 1 point on a share nine times in ten, but another choice of orbitals often changes a share by 10 to 60% of itself, and typically moves a centre by 0.1 eV, or by 0.3 for an early metal's d and 0.7 for a metal's p."}, "notes": ["Our DFT code projects the states on free atoms' orbitals, made orthogonal by Löwdin's method, and our own script averages over energy, so counts and shares are approximate.", "A shell's centre is the mean energy of the middle 80% of its filled states, over all its element's atoms, and its marks are the means around their 10% and 90% points. Its count includes its share of the bonds, so a formally empty shell has one too.", "Energies are from the Fermi level, and states are counted down to −17 eV. A shell may have gaps between its marks, so its centre is a mean and needn't be a level. Weight in a distant band can pull a mark far out, and the centre too.", "Densities of states are of both spins, and are converged to about 5%, except beside narrow peaks and in dips. Those at the Fermi level are averaged over about 0.1 eV, so beside a steep edge they take in its tail.", "The rest of the states lies in shells that aren't named, such as most elements' outer s, or in no orbital, as between the atoms. Most metals' empty p shells aren't projected on, so their neighbours' counts and shares take in part of that weight.", "The empty d shell of Ca is projected on for the shares, and not for the counts.", "The d shell of Ca is wide enough to take in part of the neighbours' states, so its weight at the Fermi level can be too high.", "These states are calculated without spin–orbit coupling, which would split Sn 5p."], "values": {"filled_shells": {"Ga 4s": {"electrons_per_atom": 1.4, "centre_eV": -5.95, "lower_mark_eV": -8.2, "upper_mark_eV": -2.6}, "Ga 4p": {"electrons_per_atom": 2.9, "centre_eV": -1.66, "lower_mark_eV": -5.3, "upper_mark_eV": -0.3}, "Sn 5s": {"electrons_per_atom": 1.5, "centre_eV": -7.24, "lower_mark_eV": -8.8, "upper_mark_eV": -3.9}, "Sn 5p": {"electrons_per_atom": 3.7, "centre_eV": -1.93, "lower_mark_eV": -4.9, "upper_mark_eV": -0.6}}, "states_at_the_fermi_level_per_eV_per_atom": 0.51, "mean_states_per_eV_per_atom_in_ranges_from_the_fermi_level": {"−1.5 to 0 eV": 0.64, "−0.3 to 0 eV": 0.49, "0 to 0.3 eV": 0.47, "0 to 1.5 eV": 0.48}, "shares_at_the_fermi_level_percent": {"Ga 4p": 49, "Ca 3d": 37, "Sn 5p": 6, "Ga 4s": 2, "the rest": 7}, "states_at_the_fermi_level_per_eV_per_atom_of_its_element": {"Ca 3d": 0.37, "Ga 4s": 0.024, "Ga 4p": 0.66, "Sn 5s": 0.017, "Sn 5p": 0.23}}, "structure": {"cell": {"a": 4.314, "b": 4.543, "c": 11.187}, "sites": [["Ca", "1a", 0, 0, 0], ["Ca", "1b", 0, 0.5, 0.495], ["Ca", "1c", 0.5, 0, 0.7108], ["Ca", "1d", 0.5, 0.5, 0.2214], ["Ga", "1a", 0, 0, 0.2949], ["Ga", "1b", 0, 0.5, 0.7773], ["Ga", "1c", 0.5, 0, 0.4191], ["Sn", "1d", 0.5, 0.5, 0.9287]], "relaxed_in": "r²SCAN", "starting_structure": "a calculated one from the Alexandria database"}, "ground_state": {"method": "r²SCAN", "program": "our DFT code", "energy_above_hull_meV_per_atom": 45, "magnetic_order": "none"}, "notes_on_the_results": {"notes": ["Within 1.5 eV of the Fermi level the density of states, per eV and atom and averaged over about 0.1 eV, is highest (0.87) at −0.80 eV. It stays above half of that from −1.78 to +0.23 eV, which reaches beyond those 1.5 eV. Within 1.5 eV of the Fermi level it is lowest (0.30) at +0.55 eV."]}, "run_times": {"this_property": ["Our DFT code, r²SCAN single point with density of states, 2 runs (8 atoms, 256 k-points, 1,350-point k-mesh for the density of states): 33 to 45 s each on 16 vCPUs (AMD EPYC).", "Of these, the runs added for the analysis of the shells (methods run: r²SCAN) used 12 vCPU-minutes.", "Of these, the runs added for the analysis of the Fermi level (methods run: r²SCAN) used 8.8 vCPU-minutes.", "A calculation may also rest on runs that weren't added for it."]}}